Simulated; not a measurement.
{"formula": "NiNb2O6", "space_group": "P1", "property": "effective masses", "method": {"name": "r²SCAN+U without spin–orbit coupling or phonons, as the bare bands' conductivity masses, averaged over each edge's carriers at 300 K", "program": "The DFT code and BoltzTraP2 26.3.1", "known_error": "We have no test on magnets, whose masses depend strongly on the functional and the U."}, "notes": ["A carrier's mass is the harmonic mean over directions.", "The distance to the next band is the least at one k-point, among the states within 0.1 eV of the edge.", "A density-of-states mass is that of one band with both spins which would hold as many carriers.", "The moments are held in their order, which a real crystal may have lost at 300 K. Another order, even of nearly the same energy, can halve or double a heavy mass.", "Values are capped at 50 mₑ. A heavier mass is only rough, and the interpolation's noise can make it far too light.", "These masses can depend strongly on the U, and with the same U two codes differed by a quarter in one of our tests. Real carriers in such a crystal may hop as small polarons, which are left out.", "Coordinates of k are in the reciprocal axes of the conventional cell.", "The remaining notes are on the crystal's structure and ground state.", "In our tests on oxides of divalent Mn or Ni, the gap in r²SCAN with a U was mostly too narrow, by up to 1.8 eV.", "r²SCAN+U can choose the wrong magnetic order, or give one to a crystal that really has none."], "caution": "Some of these results are doubtful; see the notes after them.", "values": {"electron_mass_mₑ": 2.1, "electron_masses_by_direction_mₑ": {"along [1−10]": 0.93, "at 5° from [111]": 4.8, "at 8° from [11−1]": 8.1}, "electron_density_of_states_mass_mₑ": 5.2, "effective_density_of_conduction_states_at_300_K_per_cm3": 2.9e+20, "conduction_bottom_at": "near k = (−0.25, 0.22, 0.06)", "distance_to_the_next_conduction_band_of_its_spin_eV": 0.21, "distance_to_the_conduction_bottom_of_the_other_spin_eV": 0.0, "hole_mass_mₑ": 2.0, "hole_masses_by_direction_mₑ": {"along [1−10]": 0.7, "at 3° from [11−1]": 11, "at 10° from [111]": "over 50"}, "hole_density_of_states_mass_mₑ": 3.8, "effective_density_of_valence_states_at_300_K_per_cm3": 1.9e+20, "valence_top_at": "zone-boundary point k = (0.5, 0.5, 0.5)", "distance_to_the_next_valence_band_of_its_spin_eV": 0.39, "distance_to_the_valence_top_of_the_other_spin_eV": 0.23}, "structure": {"cell": {"a": 5.612, "b": 5.613, "c": 7.392, "alpha": 71.95, "beta": 72, "gamma": 71.85}, "sites": [["Ni", "1a", 0, 0, 0], ["Ni", "1a", 0.3181, 0.3188, 0.676], ["Nb", "1a", 0.0201, 0.9939, 0.5262], ["Nb", "1a", 0.3257, 0.3003, 0.1546], ["Nb", "1a", 0.6588, 0.66, 0.8121], ["Nb", "1a", 0.674, 0.636, 0.3203], ["O", "1a", 0.0222, 0.6189, 0.1776], ["O", "1a", 0.0942, 0.093, 0.2145], ["O", "1a", 0.2306, 0.2302, 0.4594], ["O", "1a", 0.3103, 0.7051, 0.5], ["O", "1a", 0.3651, 0.9463, 0.8361], ["O", "1a", 0.423, 0.4236, 0.8777], ["O", "1a", 0.558, 0.5536, 0.1354], ["O", "1a", 0.6204, 0.0175, 0.1785], ["O", "1a", 0.7058, 0.307, 0.5003], ["O", "1a", 0.7749, 0.7731, 0.5305], ["O", "1a", 0.8895, 0.8877, 0.7988], ["O", "1a", 0.9451, 0.3656, 0.836]], "relaxed_in": "r²SCAN+U (U = 2.4 eV on Ni)", "starting_structure": "a calculated one from the Alexandria database"}, "ground_state": {"method": "r²SCAN+U", "program": "dft", "energy_above_hull_meV_per_atom": 62, "magnetic_order": "ferrimagnetic"}, "notes_on_the_results": {"notes": ["Holes, whose edge lies at the zone-boundary point k = (0.5, 0.5, 0.5): 0.70 mₑ along [1−10], 11.1 at 3° from [11−1] and 180 at 10° from [111], with a harmonic mean of 1.98. Their density-of-states mass, that of one band with both spins which would hold as many carriers as all their valleys do, is 3.81 mₑ. At the edge's own wavevector, the next band of its spin lies 0.54 eV lower. Among the states within 0.1 eV of the edge, that vertical distance falls to about 0.39 eV. The other spin's edge lies about 0.23 eV lower.", "HSE06 puts the conduction bottom at zone-boundary point k = (0, 0.5, 0), so the electrons' masses may differ from these.", "The remaining notes are on the crystal's structure and ground state.", "The crystal lies 62 meV per atom above another structure of this formula, a measured one (COD 2002316) in space group Pbcn.", "Its opposed Ni moments are equal, as in an antiferromagnet, and it counts as ferrimagnetic only because no symmetry relates their sites."]}, "run_times": {"this_property": ["r²SCAN+U single point with band energies, 6 runs (18 atoms, 240 k-points, spin-polarised): from 34 s (bands at 1 k-point) to 2.1 min (bands at 320 k-points) on 16 vCPUs (AMD EPYC), summing to 8.5 min.", "BoltzTraP2, band interpolation and Boltzmann transport (18 atoms, 8 bands, 690 irreducible k-points): 15 s on 4 vCPUs (AMD EPYC).", "Together these used 2.3 vCPU-hours."]}}